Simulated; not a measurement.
{"film": "hydrogenated amorphous silicon, with 10% H", "guest": "Li", "method": "Plane-wave PAW DFT in our DFT code, at Γ, in fixed periodic cells with one added atom of the guest. Many starts were proposed by a learned potential, and r²SCAN found every structure here, with a cutoff of 330 eV, coarse grids and a held total spin. Energies are single points at those structures, with a free spin and the program's search for lower electronic states, in r²SCAN, r²SCAN+rVV10 and PBEsol at 570 eV, and in HSE06 and DD-PBE0 at 510 eV. (The cutoffs are smooth, and the program's warnings quote their upper ends, 10% higher.) Another method may prefer another site, spin or path than r²SCAN's. DD-PBE0 is PBE0 with 1/ε∞ of exact exchange, here 0.09. A full shell with a wide gap was tested for a magnetic state only in r²SCAN. There is no spin–orbit coupling, and no thermal or zero-point term. A cell's highest filled and lowest empty Kohn–Sham levels are given where they lie at the guest, shifted for its images, which can put them outside the gap.", "cells": "The film is modelled by 6 periodic cells, with no surface, which were chosen from 20 for a low energy, a wide gap and few dangling bonds. First learned NEP potentials quenched them from the melt at a median rate of about 20 K/ps and a chosen density, with springs against gas molecules, and the learned PET-MAD-S 1.6 annealed those. r²SCAN, in an earlier build of our DFT code, then aged each by keeping whichever of over 100 local disturbances lowered it, and r²SCAN+rVV10 relaxed it to zero stress. This record uses 3 of them.", "check_against_measurements": "We found no measured energy of solution or charge level to check these against. Ten ions' bonds in silica, two silicate glasses and As₂Se₃ were a mean of 3.7% from those in X-ray absorption, and mostly too long, which missed our mark of 3%. The measured ions have compensating charges nearby, which these lack, and six are in a glass of another composition.", "known_errors": "Cells scatter by a median 0.14 eV, and in 10 trials another seed's first search moved the stablest energy by a mean of 0.15 eV (each about 6% of a typical one), and at worst by 0.65 eV. In cells four times as large, 9 energies at charge +1 moved by a mean of 0.02 eV (about 1%), 16 at +2 by 0.10 eV (2%), and 10 at higher charges by 0.25 eV (5%), and at worst by 0.53 eV. About a tenth of charged sites have a potential that is centred away from the guest, and can be further off. VASP's r²SCAN, at the same structures, differed from 21 energies of solution by a mean of 0.04 eV (1.5%). A search twice as hard found a site over 0.1 eV lower for 16 of 81 charges, and ended that much higher for 3. Real films have rarer and deeper sites, and other defects, than a few small cells do, and their density may differ.", "film_alone": {"atoms_in_a_cell": {"H": 12, "Si": 108}, "density_g_per_cm3": 2.16, "r²SCAN_permittivity_at_Γ_as_a_median_of_three_cells": {"static": 11.52, "optical": 11.04}, "gap_at_Γ_eV": {"r²SCAN": 1.27, "r²SCAN+rVV10": 1.26, "PBEsol": 1.04, "HSE06": 1.65, "DD-PBE0": 1.51}}, "definitions": "An energy of solution is that of moving one atom from its own crystal (bcc Li, relaxed in each semilocal method on a dense mesh), or from the vacuum, to the lowest site found in a cell. Any electrons go to or from the middle of that method's gap. A real contact sets another Fermi level, and each eV higher adds the charge × 1 eV, so a negative energy needn't mean that the metal dissolves. A charge is the whole cell's, and needn't be the guest's oxidation state. Its images are corrected by Kumagai and Oba's scheme. Charges from 0 to +1 were tried. A learned potential relaxed over 100 starts in a cell, in its voids and its bonds, and at each charge r²SCAN relaxed the lowest few and some others. The guest replaces no atom, so a slow reaction with the film could end lower. A charge has values only if r²SCAN leaves no loose electron, hole or spin in the film in at least half of the cells, though the film's own bonds may take up or give a pair of electrons. A level under 0 or over the gap lies in a band. Two of the film's atoms count as bonded up to 0.33 Å over their covalent radii's sum, unless both are Si, Ge, B or P and they share two or more N, O or C neighbours. A bond is listed as broken or made only if their distance also changes by over 0.5 Å, and a metal's contacts with metals, Si or Ge aren't listed.", "stablest_charge_at_mid-gap": {"r²SCAN": "+1", "r²SCAN+rVV10": "+1", "PBEsol": "+1", "HSE06": "+1", "DD-PBE0": "+1"}, "its_mean_energy_of_solution_eV": {"from_its_crystal": {"r²SCAN": -0.87, "r²SCAN+rVV10": -0.94, "PBEsol": -0.76}, "from_the_free_atom": {"r²SCAN": -2.45, "r²SCAN+rVV10": -2.56, "PBEsol": -2.44, "HSE06": -2.36, "DD-PBE0": -2.32}}, "references'_moments_μB": {"the_free_atom": 1.0}, "methods_agree_on": {"the_sign_from_its_crystal": true, "the_sign_from_the_free_atom": true}, "by_charge": {"+1": {"mean_from_its_crystal_eV": {"r²SCAN": -0.87, "r²SCAN+rVV10": -0.94, "PBEsol": -0.76}, "mean_from_the_free_atom_eV": {"r²SCAN": -2.45, "r²SCAN+rVV10": -2.56, "PBEsol": -2.44, "HSE06": -2.36, "DD-PBE0": -2.32}, "r²SCAN_lowest_sites": {"cell 1": {"from_its_crystal_eV": -0.86, "charge_correction_in_that_eV": 0.16, "film's_bonds_changed": "none", "neighbours_Å": "H 2.04, H 2.05, Si 2.88, Si 2.92", "cell's_moment_μB": 0, "atoms_within_3.6_Å_of_the_guest_xyz": "H 0.56 1.71 -0.96; H 0.12 -0.66 -1.93; H -0.56 -2.06 0.53; H -2.12 0.32 -1.12; Si 1.06 -0.07 2.67; Si 2.34 -1.28 1.17; Si 0.71 -2.87 0.56; Si 1.52 2.79 -0.50; Si 1.10 -1.42 -2.81; Si 0.03 2.01 2.76"}, "cell 2": {"from_its_crystal_eV": -0.77, "charge_correction_in_that_eV": 0.15, "film's_bonds_changed": "none", "neighbours_Å": "H 1.80, H 1.87, H 1.97, Si 2.69, Si 2.77, Si 2.83, Si 2.91", "cell's_moment_μB": 0, "atoms_within_3.6_Å_of_the_guest_xyz": "H -0.98 -1.10 1.03; H 1.06 0.66 1.39; H 1.26 -1.49 0.24; H -0.96 -2.47 -0.23; Si 1.14 0.45 -2.40; Si 0.46 1.99 1.79; Si -1.24 -0.14 -2.48; Si -1.16 2.57 0.24; Si -2.58 1.03 -0.86; Si -1.58 -1.03 2.40; Si 2.36 1.83 -0.88; Si 2.22 -2.19 1.16"}, "cell 3": {"from_its_crystal_eV": -0.99, "charge_correction_in_that_eV": 0.16, "film's_bonds_changed": {"broken": {"Si–Si": 4}, "made": {"Si–Si": 4}}, "neighbours_Å": "H 2.05, H 2.11, Si 2.69", "cell's_moment_μB": 0, "atoms_within_3.6_Å_of_the_guest_xyz": "H -0.31 1.74 -1.03; H -1.59 -0.14 1.38; Si 2.21 -0.02 -1.53; Si 0.80 1.55 2.45; Si -1.55 0.92 2.46; Si -1.60 1.87 -1.82; H -0.24 -3.22 0.28; H -2.55 -1.91 1.09; H -3.52 -0.19 -0.20"}}}}, "charges_with_no_value": {"0": "In r²SCAN an electron lies in the film, away from the guest, in most or all of the cells."}, "doubts": ["Some of these results are doubtful; see the notes after them."], "notes_on_the_results": {"doubts": ["At charge +1 in cell 3, the film ends 1.07 eV lower in r²SCAN once the guest is taken out again, and that gain isn't counted."]}, "run_times": ["the guest's starting places, by geometry alone, 3 runs: 11 to 12 s each on 4 vCPUs (AMD EPYC).", "relaxations with a learned potential, and not DFT, 12 runs (121 atoms): 3 to 14 s each on one shared H100.", "relaxations at each charge, in r²SCAN at the searches' cutoff, in our DFT code, 3 runs (121 atoms): 51 to 68 s each on one H200.", "single points in r²SCAN, then r²SCAN+rVV10, then PBEsol, with the search for lower states, in our DFT code, 6 runs (120 to 121 atoms): 88 to 108 s each on 8 vCPUs (AMD EPYC).", "single points in HSE06, then DD-PBE0, with the search for lower states, in our DFT code, 6 runs (120 to 121 atoms): 23 to 35 s each on one H200.", "relaxations of the film with the guest taken out, in r²SCAN at the searches' cutoff, in our DFT code, 3 runs (120 atoms): 50 to 411 s each on 4 vCPUs (AMD EPYC).", "single points in r²SCAN, with the search for lower states, in our DFT code (120 atoms): 40 s on 8 vCPUs (AMD EPYC).", "the free atom in r²SCAN, in our DFT code (1 atoms): 29 s on 8 vCPUs (AMD EPYC).", "the free atom in r²SCAN+rVV10, in our DFT code (1 atoms): 35 s on 8 vCPUs (AMD EPYC).", "the free atom in PBEsol, in our DFT code (1 atoms): 17 s on 8 vCPUs (AMD EPYC).", "the free atom in HSE06, in our DFT code (1 atoms): 22 s on 8 vCPUs (AMD EPYC).", "the free atom in DD-PBE0, in our DFT code (1 atoms): 22 s on 8 vCPUs (AMD EPYC).", "the guest's own crystal, relaxed in r²SCAN, in our DFT code (1 atoms): 8 s on 8 vCPUs (AMD EPYC).", "the guest's own crystal, relaxed in r²SCAN+rVV10, in our DFT code (1 atoms): 10 s on 8 vCPUs (AMD EPYC).", "the guest's own crystal, relaxed in PBEsol, in our DFT code (1 atoms): 7 s on 8 vCPUs (AMD EPYC)."]}